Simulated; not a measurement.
{"formula": "YZrS", "space_group": "P4/nmm", "property": "relaxed structure and formation energy", "method": {"name": "r²SCAN", "program": "dft", "known_error": "On compounds other than oxides and halides in our tests, it missed measured formation enthalpies by 0.06 eV per atom and volumes by 1.6% on average. Its competing phases and elements may have used any of our builds. Put on one zero, their energies agreed within 0.13 meV per atom in nine of ten, but about one magnetic run in fifty ended in another state."}, "notes": ["A learned potential took the relaxation's first steps, and DFT finished it. No distortion of lower symmetry was looked for, except any that an order of spins or orbitals brings, so the crystal may be unstable against one.", "The hull is built from a list of measured and predicted phases of these elements, in the same method. Most of those were relaxed by a learned potential and then loosely by DFT, which in a few left the potential's cell as it was.", "In our tests the cohesive energies of 22 transition metals missed by 0.4 eV per atom on average, and a compound carries its elements' errors in proportion.", "The states at the Fermi level are averaged over about 0.1 eV.", "The formation energy is relative to hcp Y (ferromagnetic in r²SCAN, unlike the real metal; the moments lower that metal by about 40 meV per Y atom), ω-Zr (lower in r²SCAN than its usual form) and orthorhombic S₈.", "Our list of phases has no other structure of this formula, so none was compared."], "caution": "Some of these results are doubtful; see the notes after them.", "structure": {"origin_choice": 2, "cell": {"a": 3.896, "c": 8.971}, "sites": [["Y", "2c", 0.25, 0.25, 0.1794], ["Zr", "2c", 0.25, 0.25, 0.566], ["S", "2c", 0.25, 0.25, 0.8644]], "relaxed_in": "r²SCAN", "before_relaxation": {"source": "a calculated one from the Alexandria database", "space_group": "P4/nmm", "origin_choice": 2, "cell": {"a": 3.899, "c": 8.934}, "sites": [["Y", "2c", 0.25, 0.25, 0.1777], ["Zr", "2c", 0.25, 0.25, 0.5621], ["S", "2c", 0.25, 0.25, 0.8625]]}}, "values": {"formation_energy_eV_per_atom": -1.461, "energy_above_hull_meV_per_atom": 48, "cohesive_energy_eV_per_atom": 5.72, "band_gap_eV": 0.0, "states_at_fermi_level_per_eV_per_atom": 0.43, "unenhanced_sommerfeld_coefficient_mJ_per_K2_per_mol_of_atoms": 1.02, "density_g_per_cm3": 5.17, "volume_Å3_per_atom": 22.7, "magnetic_order": "antiferromagnetic", "kind_of_order_is_decided_in_this_method": true, "net_moment_μB_per_formula_unit": 0.0, "dimensions_of_bonding": 3, "is_polar": false, "nearest_neighbours_Å": {"Zr–S": 2.68, "Y–S": 2.78}, "neighbours": {"Y": "5 S (4 at 2.78 and 1 at 2.83 Å) and 5 Zr (1 at 3.47 and 4 at 3.58 Å)", "Zr": "1 S at 2.68 Å, 4 Zr at 3.00 Å and 5 Y (1 at 3.47 and 4 at 3.58 Å)", "S": "1 Zr at 2.68 Å and 5 Y (4 at 2.78 and 1 at 2.83 Å) [SZrY₅ octahedron, angles 82 to 98°]"}, "shortest_distances_of_other_pairs_Å": {"Y–Y": 3.9}, "lowest_mixture_of_other_formulas": [{"formula": "YS", "space_group": "Fm-3m", "share_of_atoms": 0.667, "formation_energy_eV_per_atom": -2.264, "structure_is_from": "the Materials Project"}, {"formula": "Zr", "share_of_atoms": 0.333}], "energy_above_that_mixture_meV_per_atom": 48}, "notes_on_the_results": {"notes": ["Through its 5 S, Y shares edges with 8 Y, and corners with 4 Y (Y–S–Y 164°). That count leaves out Zr.", "DFT often gives a metal weak moments that the real one lacks, so this one's may not be real.", "In its magnetic order, a distortion strains the crystal by up to 0.3%, which is averaged out in the structure that is given."]}, "run_times": {"relaxation_and_ground_state": ["The learned potential PET-MAD, first guess at the structure, which DFT may not use (6 atoms): 13 s on 4 vCPUs (AMD EPYC).", "r²SCAN single point, 10 runs: from 6 s (6 atoms, 256 k-points, light settings) to 29 s (12 atoms, 128 k-points, spin-polarised, light settings) on 4 vCPUs (AMD EPYC), summing to 3.1 min.", "r²SCAN single point, 2 runs (12 atoms, spin-polarised): 14 s (128 k-points, light settings) and 16 s (384 k-points) on 16 vCPUs (AMD EPYC).", "r²SCAN relaxation, 2 runs (spin-polarised): 9 s (6 atoms, 294 k-points, 4 steps) and 15 s (12 atoms, 150 k-points, 6 steps) on 16 vCPUs (AMD EPYC).", "r²SCAN single point with band energies (12 atoms, 384 k-points, bands at 167 k-points, spin-polarised): 19 s on 16 vCPUs (AMD EPYC).", "Together these used 33 vCPU-minutes."]}}